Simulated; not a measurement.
{"material": "amorphous SiO₂/largely crystalline HfO₂ with an oxide layer of 50% Ca and 50% V", "family": "dipole layers between amorphous silica and largely crystalline hafnia", "design": {"dopant": "V", "codopant": "Ca", "share": 50}, "added_cations_1e14_per_cm2": {"Ca": 3.63, "V": 3.63}, "method": "Learned potentials made this structure. NEP89 quenched the two films, and PET-MAD relaxed them, and then, with every mass set to 25 u, melted the middle of the stack at 5000 K, held it at 3200 K for 4.5 ps, cooled it to 1400 K in 9 ps and then to 100 K, and relaxed it. r²SCAN at 500 eV (PAW, Γ point, dipole correction) then relaxed it for up to 12 steps, towards 0.12 eV/Å. Atoms tagged 0 stayed where the potentials put them, and those tagged 2 moved as one body. The undoped stacks' and crystalline oxides' values were calculated beforehand in the DFT code, with the same PAW files. A threshold shift is the vacuum step of a blank, which is the same stack with a layer of HfO₂, less this stack's.", "check_against_measurements": "This method missed its check: for six elements, differences between mean shifts were 0.32 V off, where 0.25 was allowed and predicting no change gives 0.44. That supports a large change's direction, and not its size. The other quantities are unchecked. No measured shift was compared for Ca. No measured shift was compared for V.", "limits": "There is no silicon channel, gate metal or fixed charge, and the layer was put at the interface by hand. The potentials have no explicit long-range electrostatics. PET-MAD's energies favour large dipoles more than r²SCAN's do, so it probably exaggerates differences between layers. The slab's free faces can set its gap. The melt's height is fixed by an assumed volume for each oxide, which the added thickness mostly repeats.", "note": "This is one small glass. Its step scatters from glass to glass by 0.6 to 1.2 V, depending on the layer, so only the mean of many is a prediction. A state's shares are as the DFT code divides it among the atoms, and another division would give other shares.", "zero_of_the_shifts": "The blank only adds HfO₂ to HfO₂, which should shift nothing, yet its vacuum step lies 0.26 ± 0.05 V from that of the stack with no layer, for an unknown cause. So the zero of these shifts is unsure by about that much, and those from the blank were mostly more negative than the measured ones.", "threshold_shift_of_all_cells_V": {"mean": -0.454, "standard_error": 0.074, "cells": 126, "mean_from_the_stack_with_no_layer": -0.197}, "r2SCAN": {"vacuum_step_hafnia_less_silica_eV": -0.366, "slab_gap_eV": 1.712, "highest_filled_state_shares": {"O": 0.95, "Si": 0.0, "Hf": 0.05, "Ca": 0.0, "V": 0.0}, "lowest_empty_state_shares": {"O": 0.31, "Si": 0.01, "Hf": 0.01, "Ca": 0.0, "V": 0.67}, "threshold_shift_V": -1.54, "largest_force_left_eV_per_angstrom": 0.084, "dopants": {"Ca": {"effective_coordination_number": 4.99, "oxygen_bond_angstrom": 2.331, "share_of_its_oxygens_on_Si": 0.3, "share_of_its_oxygens_on_Hf": 0.65}, "V": {"effective_coordination_number": 3.6, "oxygen_bond_angstrom": 1.702, "share_of_its_oxygens_on_Si": 0.33, "share_of_its_oxygens_on_Hf": 0.33}}, "Si_O_Si_bridges": 41, "oxygens_on_one_Si": 14, "O_O_bonds": 0}, "structure_from_the_learned_potentials": {"cell_angstrom": [10.5, 10.5, 29.0], "elements": "O O O O O Si O Si O O O O Si O Si O Si O Si O O O O Si O Si Si Si O Si O O O Si O Si Si O Si Si O O Si O O Si O Si O O O O O O O Si Si O O O O Si O O O O O O Si O O Si O Hf O O O O Hf Hf O O Hf O O Hf O O Hf O Hf O O O O O Hf O Hf O O O O O O O Hf O O O Hf Hf Hf O O Hf O Hf Hf O O O Hf Hf Hf O O O O O O Hf Hf Hf O O Hf O O O O O O Hf Ca O Ca O O V O O O V O O V O V O O Ca Ca O O O", "tags": "0001011101010110011000000001011011100000001011011100110001011111101111011222212112112211212122221211222212212112211212122211112221121112111112121111111111111111111111", "positions_angstrom": [[1.98, 3.914, 7.765], [7.871, 2.614, 7.883], [5.545, 5.747, 6.387], [4.998, 6.36, 12.512], [4.013, 0.08, 5.807], [0.534, 3.183, 13.115], [3.501, 2.968, 10.213], [1.94, 3.018, 10.584], [9.98, 6.447, 5.005], [10.339, 1.794, 12.899], [4.756, 4.007, 8.155], [3.947, 9.549, 12.7], [0.583, 4.335, 8.495], [6.683, 10.028, 9.756], [0.828, 7.995, 13.744], [0.914, 9.46, 8.745], [7.845, 2.907, 6.268], [1.855, 3.258, 12.167], [1.941, 0.155, 9.35], [8.814, 4.104, 5.747], [8.344, 1.584, 5.433], [6.611, 7.559, 8.064], [1.002, 4.284, 5.351], [5.262, 9.753, 6.423], [1.362, 9.98, 6.231], [8.335, 0.04, 5.955], [10.143, 5.045, 5.846], [9.509, 3.636, 19.252], [5.351, 8.254, 5.8], [7.027, 1.669, 13.373], [8.461, 1.368, 10.022], [2.798, 0.661, 8.059], [7.65, 5.584, 12.2], [2.928, 8.815, 11.661], [1.098, 9.034, 14.954], [9.176, 7.733, 5.644], [5.084, 4.227, 6.585], [10.095, 8.07, 6.94], [2.203, 3.553, 6.177], [0.196, 9.522, 7.296], [6.27, 3.27, 6.017], [4.989, 9.603, 8.01], [6.946, 0.974, 10.465], [9.394, 0.018, 7.21], [10.071, 2.65, 18.087], [4.89, 3.555, 9.706], [2.123, 1.965, 5.872], [4.671, 6.576, 10.911], [3.808, 6.961, 15.571], [5.015, 5.084, 10.366], [6.756, 10.362, 6.294], [8.835, 9.25, 5.026], [9.695, 8.325, 13.353], [1.51, 8.575, 12.412], [10.26, 2.956, 8.667], [2.582, 0.539, 6.459], [6.294, 7.138, 6.517], [2.821, 9.825, 10.41], [7.734, 7.048, 5.836], [6.135, 4.954, 14.458], [8.484, 3.93, 10.329], [8.46, 4.14, 11.953], [7.514, 3.091, 12.732], [5.514, 7.791, 10.253], [1.41, 1.516, 10.101], [10.331, 5.324, 7.448], [5.973, 2.317, 10.07], [1.175, 4.407, 10.018], [8.77, 2.728, 9.228], [7.044, 0.656, 12.065], [3.7, 4.014, 5.769], [5.964, 8.757, 9.026], [2.151, 2.252, 20.319], [1.735, 7.285, 22.467], [5.232, 0.602, 23.995], [10.484, 0.916, 22.168], [5.231, 3.409, 23.933], [1.94, 9.989, 19.79], [8.735, 2.035, 22.462], [3.351, 8.331, 19.621], [0.177, 4.686, 19.558], [1.732, 0.603, 23.99], [3.511, 3.852, 19.849], [7.517, 7.414, 19.639], [5.236, 8.662, 23.941], [5.236, 7.286, 22.471], [4.832, 5.144, 17.158], [9.966, 7.583, 19.52], [3.485, 9.951, 23.566], [3.524, 2.764, 18.209], [10.486, 9.953, 23.564], [7.219, 2.3, 17.716], [3.484, 0.917, 22.175], [8.735, 5.85, 23.992], [5.23, 5.849, 23.994], [6.988, 8.694, 21.99], [0.974, 6.306, 18.764], [10.484, 6.169, 22.172], [10.43, 9.464, 20.039], [5.148, 7.504, 20.377], [1.733, 5.849, 23.988], [3.484, 6.17, 22.172], [1.731, 3.41, 23.927], [6.984, 6.17, 22.179], [6.765, 7.719, 14.045], [3.478, 3.439, 21.977], [10.482, 4.698, 23.557], [2.939, 5.603, 19.106], [10.484, 8.69, 21.986], [8.098, 4.494, 18.884], [5.975, 6.306, 18.892], [3.48, 4.699, 23.558], [5.233, 2.035, 22.465], [8.745, 2.54, 20.285], [2.076, 7.972, 17.817], [6.986, 9.952, 23.57], [10.066, 6.474, 17.165], [1.733, 2.034, 22.459], [6.719, 9.308, 19.904], [1.738, 8.66, 23.936], [8.733, 3.411, 23.931], [10.479, 3.44, 21.974], [1.224, 9.695, 16.848], [8.948, 1.969, 16.569], [8.659, 7.85, 17.917], [5.092, 2.056, 20.27], [6.982, 3.444, 21.979], [6.984, 0.92, 22.181], [8.736, 8.662, 23.944], [9.912, 4.332, 12.623], [7.109, 6.65, 17.196], [6.982, 4.7, 23.563], [3.319, 0.984, 19.259], [6.842, 2.957, 19.603], [10.104, 9.528, 17.983], [8.739, 0.603, 23.992], [0.16, 5.236, 15.564], [1.754, 7.402, 20.414], [2.629, 0.434, 17.403], [4.707, 9.96, 19.553], [8.558, 10.077, 20.222], [3.493, 8.693, 21.985], [4.752, 10.088, 15.3], [8.736, 7.289, 22.472], [5.767, 8.438, 16.277], [5.432, 1.688, 13.723], [7.08, 4.513, 16.487], [8.794, 6.151, 14.799], [7.107, 9.294, 17.97], [8.478, 7.729, 14.474], [0.104, 0.878, 16.07], [4.54, 7.512, 18.013], [9.121, 3.778, 15.857], [6.438, 6.066, 13.344], [1.024, 3.626, 14.62], [3.227, 7.297, 11.067], [3.515, 6.207, 16.972], [7.942, 1.248, 14.656], [4.214, 0.369, 13.967], [8.612, 8.675, 15.822], [2.836, 1.128, 14.423], [2.149, 2.406, 16.306], [9.942, 0.138, 14.024], [1.856, 5.3, 16.782], [0.937, 6.486, 14.194], [5.512, 4.539, 19.731]]}, "structure_after_r2SCAN": {"cell_angstrom": [10.5, 10.5, 29.0], "elements": "O O O O O Si O Si O O O O Si O Si O Si O Si O O O O Si O Si Si Si O Si O O O Si O Si Si O Si Si O O Si O O Si O Si O O O O O O O Si Si O O O O Si O O O O O O Si O O Si O Hf O O O O Hf Hf O O Hf O O Hf O O Hf O Hf O O O O O Hf O Hf O O O O O O O Hf O O O Hf Hf Hf O O Hf O Hf Hf O O O Hf Hf Hf O O O O O O Hf Hf Hf O O Hf O O O O O O Hf Ca O Ca O O V O O O V O O V O V O O Ca Ca O O O", "tags": "0001011101010110011000000001011011100000001011011100110001011111101111011222212112112211212122221211222212212112211212122211112221121112111112121111111111111111111111", "positions_angstrom": [[1.98, 3.914, 7.765], [7.871, 2.614, 7.883], [5.545, 5.747, 6.387], [4.842, 6.328, 12.471], [4.013, 0.08, 5.807], [0.382, 3.083, 13.083], [3.481, 3.007, 10.259], [1.908, 3.028, 10.598], [9.98, 6.447, 5.005], [10.207, 1.697, 12.793], [4.756, 4.007, 8.155], [3.824, 9.392, 12.712], [0.583, 4.335, 8.495], [6.727, 9.996, 9.698], [0.648, 7.866, 13.701], [0.914, 9.46, 8.745], [7.845, 2.907, 6.268], [1.729, 3.229, 12.175], [1.928, 0.159, 9.353], [8.814, 4.104, 5.747], [8.344, 1.584, 5.433], [6.611, 7.559, 8.064], [1.002, 4.284, 5.351], [5.262, 9.753, 6.423], [1.362, 9.98, 6.231], [8.335, 0.04, 5.955], [10.143, 5.045, 5.846], [9.184, 3.418, 19.234], [5.351, 8.254, 5.8], [6.869, 1.582, 13.3], [8.452, 1.35, 9.998], [2.798, 0.661, 8.059], [7.48, 5.508, 12.164], [2.807, 8.715, 11.636], [0.911, 8.913, 14.904], [9.176, 7.733, 5.644], [5.084, 4.227, 6.585], [10.095, 8.07, 6.94], [2.203, 3.553, 6.177], [0.196, 9.522, 7.296], [6.27, 3.27, 6.017], [4.989, 9.603, 8.01], [6.932, 0.946, 10.411], [9.394, 0.018, 7.21], [9.745, 2.417, 18.079], [4.874, 3.546, 9.703], [2.123, 1.965, 5.872], [4.613, 6.562, 10.862], [3.46, 6.852, 15.505], [5.025, 5.084, 10.33], [6.756, 10.362, 6.294], [8.835, 9.25, 5.026], [9.523, 8.226, 13.297], [1.396, 8.396, 12.374], [10.26, 2.956, 8.667], [2.582, 0.539, 6.459], [6.294, 7.138, 6.517], [2.742, 9.816, 10.452], [7.734, 7.048, 5.836], [5.902, 4.87, 14.421], [8.421, 3.9, 10.32], [8.315, 4.085, 11.946], [7.359, 3.017, 12.687], [5.48, 7.789, 10.248], [1.404, 1.532, 10.077], [10.331, 5.324, 7.448], [5.937, 2.279, 10.03], [1.164, 4.425, 10.014], [8.766, 2.721, 9.226], [6.977, 0.588, 11.995], [3.7, 4.014, 5.769], [5.955, 8.741, 9.022], [1.8, 2.046, 20.258], [1.359, 7.07, 22.414], [4.857, 0.387, 23.941], [10.109, 0.7, 22.115], [4.856, 3.194, 23.879], [1.606, 9.797, 19.695], [8.36, 1.82, 22.409], [3.012, 8.124, 19.59], [-0.119, 4.456, 19.501], [1.357, 0.387, 23.936], [3.15, 3.677, 19.807], [7.144, 7.23, 19.587], [4.86, 8.447, 23.888], [4.86, 7.071, 22.418], [4.478, 5.022, 17.092], [9.594, 7.336, 19.474], [3.11, 9.735, 23.513], [3.176, 2.598, 18.174], [10.111, 9.737, 23.511], [6.91, 2.141, 17.654], [3.108, 0.701, 22.121], [8.359, 5.634, 23.939], [4.854, 5.633, 23.941], [6.613, 8.479, 21.936], [0.625, 6.106, 18.716], [10.109, 5.953, 22.119], [10.124, 9.211, 19.995], [4.78, 7.276, 20.334], [1.357, 5.633, 23.934], [3.108, 5.954, 22.119], [1.355, 3.194, 23.874], [6.608, 5.955, 22.126], [6.568, 7.654, 13.984], [3.102, 3.223, 21.924], [10.106, 4.483, 23.504], [2.618, 5.462, 19.087], [10.108, 8.474, 21.933], [7.788, 4.3, 18.866], [5.602, 6.126, 18.835], [3.105, 4.484, 23.505], [4.858, 1.819, 22.412], [8.385, 2.33, 20.243], [1.752, 7.753, 17.749], [6.61, 9.737, 23.517], [9.73, 6.267, 17.113], [1.358, 1.819, 22.405], [6.394, 9.118, 19.86], [1.362, 8.445, 23.883], [8.358, 3.195, 23.878], [10.104, 3.225, 21.92], [0.92, 9.513, 16.827], [8.655, 1.8, 16.536], [8.324, 7.654, 17.881], [4.74, 1.861, 20.21], [6.607, 3.228, 21.926], [6.609, 0.704, 22.128], [8.36, 8.446, 23.891], [9.757, 4.25, 12.645], [6.764, 6.48, 17.144], [6.607, 4.484, 23.51], [2.987, 0.795, 19.216], [6.491, 2.779, 19.564], [9.796, 9.297, 17.948], [8.364, 0.388, 23.938], [-0.141, 5.086, 15.51], [1.352, 7.262, 20.354], [2.342, 0.242, 17.332], [4.357, 9.749, 19.525], [8.244, 9.826, 20.171], [3.118, 8.477, 21.931], [4.61, 10.055, 15.282], [8.36, 7.073, 22.419], [5.448, 8.267, 16.235], [5.265, 1.572, 13.595], [6.771, 4.338, 16.472], [8.531, 6.026, 14.715], [6.785, 9.112, 17.918], [8.282, 7.627, 14.406], [-0.182, 0.695, 16.04], [4.203, 7.366, 17.955], [8.839, 3.615, 15.83], [6.266, 5.98, 13.325], [0.798, 3.47, 14.617], [3.151, 7.259, 10.928], [3.162, 6.1, 16.909], [7.757, 1.131, 14.58], [4.055, 0.263, 13.922], [8.407, 8.514, 15.787], [2.66, 1.015, 14.33], [1.914, 2.228, 16.258], [9.777, 0.046, 13.952], [1.536, 5.157, 16.748], [0.684, 6.36, 14.183], [5.161, 4.35, 19.659]]}, "run_times": ["melt and quench of 2 cells with the learned potential PET-MAD, 64 runs (166 atoms): 2,355 to 5,177 s each on 4 vCPUs (AMD EPYC, Intel Xeon).", "r²SCAN relaxation, 128 runs (166 atoms): 123 to 894 s each on 16 vCPUs (AMD EPYC, Intel Xeon).", "HSE06 single point, 4 runs (166 atoms): 862 to 1,132 s each on 16 vCPUs (Intel Xeon)."]}